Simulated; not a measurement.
{"formula": "Ca6N3ICl2", "space_group": "P-3m1", "property": "electric field gradients and quadrupole couplings", "method": {"name": "r²SCAN", "program": "dft", "known_error": "In our tests on 74 crystals, 83 quadrupole couplings of various elements lay typically 10% from the measured ones, and within 25% four times in five, though small ones can be far off."}, "notes": ["The gradients are for atoms at rest. Vzz is the tensor's principal value of largest size. A coupling is the size of eQVzz/h, for the isotope's tabulated quadrupole moment Q (Stone, IAEA, INDC(NDS)-0833, 2021). A site's number counts its element's sites in the structure's order.", "Spin–orbit coupling is left out, which can move the gradients at and beside I. In our tests it moved some heavy elements' by next to nothing, and Bi's in Bi₂Se₃ by over half.", "The remaining notes are on the crystal's structure and ground state.", "The gap in r²SCAN is typically 20 to 30% too narrow, by our tests.", "With spin–orbit coupling a gap in r²SCAN is usually too narrow, so it needn't be nearer the real one than the gap without."], "structure": {"cell": {"a": 3.705, "c": 20.395}, "sites": [["Ca", "2c", 0, 0, 0.2603], ["Ca", "2d", "1/3", "2/3", 0.0594], ["Ca", "2d", "1/3", "2/3", 0.6209], ["N", "1a", 0, 0, 0], ["N", "2d", "1/3", "2/3", 0.3197], ["I", "1b", 0, 0, 0.5], ["Cl", "2d", "1/3", "2/3", 0.8401]], "relaxed_in": "r²SCAN", "starting_structure": "a calculated one, made by putting other elements into a structure from the Materials Project or the Crystallography Open Database and relaxing it with the learned potential PET-OMat"}, "values": {"sites": {"Ca1": {"Vzz_1e21_V_per_m2": 2.1, "asymmetry": 0.0, "isotope": "43Ca", "quadrupole_coupling_size_MHz": 2.08, "highest_NQR_line_MHz": 0.445}, "Ca2": {"Vzz_1e21_V_per_m2": 2.11, "asymmetry": 0.0, "isotope": "43Ca", "quadrupole_coupling_size_MHz": 2.08, "highest_NQR_line_MHz": 0.446}, "Ca3": {"Vzz_1e21_V_per_m2": 1.92, "asymmetry": 0.0, "isotope": "43Ca", "quadrupole_coupling_size_MHz": 1.9, "highest_NQR_line_MHz": 0.407}, "N1": {"Vzz_1e21_V_per_m2": 0.91, "asymmetry": 0.0, "isotope": "14N", "quadrupole_coupling_size_MHz": 0.451, "highest_NQR_line_MHz": 0.338}, "N2": {"Vzz_1e21_V_per_m2": 1.01, "asymmetry": 0.0, "isotope": "14N", "quadrupole_coupling_size_MHz": 0.5, "highest_NQR_line_MHz": 0.375}, "I": {"Vzz_1e21_V_per_m2": 27.9, "asymmetry": 0.0, "isotope": "127I", "quadrupole_coupling_size_MHz": 464, "highest_NQR_line_MHz": 139}, "Cl": {"Vzz_1e21_V_per_m2": 2.11, "asymmetry": 0.0, "Vzz_axis": "along c", "isotope": "35Cl", "quadrupole_coupling_size_MHz": 4.16, "highest_NQR_line_MHz": 2.08}}}, "ground_state": {"method": "r²SCAN", "program": "dft", "energy_above_hull_meV_per_atom": 9, "magnetic_order": "none"}, "notes_on_the_results": {"notes": ["By Löwdin's projections, Cl's p orbital along the axis of Vzz holds 1.81 electrons, and the two across it 1.85 each on average. These counts move charge from anions to cations, so they compare only between sites with like neighbours, and to about 0.03 electron. In our tests an imbalance of under 0.2 electron followed the gradient poorly."]}, "run_times": {"this_property": ["r²SCAN single point with electric field gradients (12 atoms, 200 k-points): 20 s on 4 vCPUs (Intel Xeon).", "r²SCAN single point (12 atoms, 200 k-points): 27 s on 4 vCPUs (Intel Xeon).", "Together these used 3.1 vCPU-minutes."]}}